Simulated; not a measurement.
{"formula": "Cu6CoSnS8", "space_group": "F-43m", "property": "magnetic ground state among collinear orders", "method": {"name": "r²SCAN", "program": "dft", "known_error": "On metals of V to Ni other than oxides and halides in our tests, it told rightly whether a magnet has a net moment or is an antiferromagnet in 82 of 96, made strong magnets' net moments 14% too large on average, and gave moments to 13 of 22 that have no magnetic order. Its competing phases and elements may have used any of our builds. Put on one zero, their energies agreed within 0.13 meV per atom in nine of ten, but about one magnetic run in fifty ended in another state."}, "notes": ["The moments are spins alone, and a site's is that within a sphere whose radius is about 0.4 of its atom's shortest bond.", "A label such as S2 counts that element's sites, in the structure's order.", "The values with spin–orbit coupling rest on a further run, with no atom moved and the spins started along c. All the others leave it out.", "The polarisation is averaged over about 0.1 eV.", "Moments that are too large can reverse the polarisation's sign, as they do in iron.", "In our tests r²SCAN made most magnetic metals' net moments too large, a few by over half. A weak moment can be several times too large, and even a large one may not be real.", "Without a U, r²SCAN can turn an insulating sulfide or selenide with moments into a metal, as r²SCAN did GaV₄S₈ in our tests, though most such metals had no gap in HSE06 either."], "caution": "Some of these results are doubtful; see the notes after them.", "structure": {"cell": {"a": 10.523}, "sites": [["Cu", "24f", 0.2425, 0, 0], ["Co", "4c", 0.25, 0.25, 0.25], ["Sn", "4d", 0.75, 0.75, 0.75], ["S", "16e", 0.1277, 0.1277, 0.1277], ["S", "16e", 0.6178, 0.6178, 0.6178]], "relaxed_in": "r²SCAN", "starting_structure": "a calculated one, made by putting other elements into a structure from the Materials Project or the Crystallography Open Database and relaxing it with the learned potential PET-OMat"}, "values": {"magnetic_order": "ferromagnetic", "kind_of_order_is_decided_in_this_method": true, "net_moment_μB_per_formula_unit": 1.57, "magnetisation_T": 0.063, "site_moments_μB": {"Cu": -0.08, "Co": 2.05, "S2": -0.03}, "spin_polarisation_at_fermi_level_percent": 15, "with_spin_orbit": {"sizes_of_spin_moments_μB": {"Co": 2.0}, "net_spin_moment_μB_per_formula_unit": 1.35}, "without_it_on_the_same_k_points": {"sizes_of_spin_moments_μB": {"Co": 2.01}, "net_spin_moment_μB_per_formula_unit": 1.34}, "list_of_orders": [{"order": "parallel spins", "energy_meV_per_magnetic_atom": 0}, {"order": "spins opposed in 1/4 of the Co–Co pairs at 7.44 Å", "energy_meV_per_magnetic_atom": 15.5}, {"order": "spins opposed in 2/3 of the Co–Co pairs at 7.44 Å", "energy_meV_per_magnetic_atom": 33}, {"order": "spins opposed in half of the Co–Co pairs at 7.44 Å", "energy_meV_per_magnetic_atom": 42}]}, "ground_state": {"method": "r²SCAN", "program": "dft", "energy_above_hull_meV_per_atom": 29}, "notes_on_the_results": {"notes": ["By their coarse meshes of k-points, the list's energies can be several meV off.", "This is the lowest state found from nine collinear starts. The list's distances and energies, per Co, are from rougher runs with fewer k-points, on the structure relaxed from parallel spins. With the two compared states relaxed and with the full k-points, the best other state of short period (spins opposed in 2/3 of the pairs at 7.44 Å) lies 35 meV per Co higher. An order that turns over less often, as with two layers up and two down, or unevenly, as with one spin in four, lies closer to parallel spins, at +19.2 meV per Co with the full k-points, but isn't counted as the best other state. The list leaves out the state without moments, which lies at +524.", "It isn't a half-metal: the minority spin has a gap of 0.63 eV, but the Fermi level lies 0.24 eV below it."]}}